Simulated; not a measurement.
{"formula": "NdAuGe", "space_group": "P6_3mc", "property": "plasma frequency and Fermi velocity", "method": {"name": "r²SCAN", "program": "Our DFT code and BoltzTraP2 26.3.1", "known_error": "In our tests on 28 metals, its plasma frequencies missed the measured ones by 13% in the median and were mostly too high, most of all in the magnets Fe and FeSn, at 1.7 and 2.6 times the measured."}, "notes": ["BoltzTraP2 interpolated the bands from 336 irreducible k-points. The sums over the Fermi surface are at 300 K, without spin–orbit coupling. The plasma frequency is Drude's, unscreened. All electrons are taken to have one mean free path λ, which isn't calculated. Correlations that make electrons heavier are left out.", "The remaining notes are on the crystal's structure and ground state.", "Nd is calculated as trivalent, with its 4f electrons held in the core, so their moment and levels are left out. Its PAW file is pslibrary's, regenerated with an added f projector that was set by agreement with VASP.", "The ground state's values with spin–orbit coupling are our DFT code's without it, plus the changes that VASP finds in r²SCAN, since our DFT code can't add it with our PAW files that hold 4f electrons in the core."], "caution": "The crystal's structure or ground state is in some doubt; see the notes after the results.", "structure": {"cell": {"a": 4.44, "c": 7.988}, "sites": [["Nd", "2a", 0, 0, 0], ["Au", "2b", "1/3", "2/3", 0.2336], ["Ge", "2b", "1/3", "2/3", 0.7769]], "relaxed_in": "r²SCAN", "starting_structure": "a calculated one from the Materials Project"}, "values": {"plasma_frequency_eV": 2.07, "rms_fermi_velocity_1e5_m_per_s": 3.67, "resistivity_times_mean_free_path_1e-16_ohm_m2": 54.5, "lowest_plasma_frequency_eV": 1.46, "highest_plasma_frequency_eV": 2.32, "resistivity_times_mean_free_path_along_best_axis_1e-16_ohm_m2": 45.0, "resistivity_times_mean_free_path_along_worst_axis_1e-16_ohm_m2": 94.1}, "ground_state": {"method": "r²SCAN", "program": "our DFT code", "energy_above_hull_meV_per_atom": 0, "magnetic_order_without_4f_moments": "none"}, "notes_on_the_results": {"notes": ["The plasma frequency is 2.32 eV in the ab plane and 1.46 along c, with a root mean square of 2.07. On their own k-mesh, these sums have 0.28 states per eV and atom at the Fermi level.", "The resistivity times λ is 45.0 × 10⁻¹⁶ Ω m² in the ab plane and 94.1 along c, with a harmonic mean of 54.5.", "The remaining notes are on the crystal's structure and ground state.", "Learned potentials relaxed some other structures of this formula and put them higher, and DFT didn't calculate them, so one may still be lower."]}, "run_times": {"this_property": ["Our DFT code, r²SCAN single point with band energies, 2 runs (6 atoms, 405 k-points): 21 s (bands at 64 k-points) and 21 s (bands at 135 k-points) on 4 vCPUs (AMD EPYC).", "Our DFT code, r²SCAN single point with band energies, 3 runs (6 atoms, 405 k-points): from 8 s to 12 s (both of those: bands at 320 k-points) on 16 vCPUs (AMD EPYC), summing to 32 s.", "BoltzTraP2, band interpolation and Boltzmann transport, 3 runs (6 atoms, 6 bands): from 4 s (64 irreducible k-points) to 7 s (336 irreducible k-points) on 4 vCPUs (AMD EPYC), summing to 16 s.", "Together these used 12 vCPU-minutes."]}}